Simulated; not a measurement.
{"material": "amorphous SiO₂/largely crystalline HfO₂ with an oxide layer of 50% P and 50% U", "family": "dipole layers between amorphous silica and largely crystalline hafnia", "design": {"dopant": "U", "codopant": "P", "share": 50}, "added_cations_1e14_per_cm2": {"P": 3.63, "U": 3.63}, "method": "Learned potentials made this structure. NEP89 quenched the two films, and PET-MAD relaxed them, and then, with every mass set to 25 u, melted the middle of the stack at 5000 K, held it at 3200 K for 4.5 ps, cooled it to 1400 K in 9 ps and then to 100 K, and relaxed it. r²SCAN at 500 eV (PAW, Γ point, dipole correction) then relaxed it for up to 12 steps, towards 0.12 eV/Å. Atoms tagged 0 stayed where the potentials put them, and those tagged 2 moved as one body. The undoped stacks' and crystalline oxides' values were calculated beforehand in the DFT code, with the same PAW files. A threshold shift is the vacuum step of a blank, which is the same stack with a layer of HfO₂, less this stack's. In trials with P alone, no chain of bonds joined the silica to the hafnia in 3 of 16 cells. The shift of such a cell is that of two separate faces with the oxide between them, and not of a bonded gate stack.", "check_against_measurements": "This method missed its check: for six elements, differences between mean shifts were 0.32 V off, where 0.25 was allowed and predicting no change gives 0.44. That supports a large change's direction, and not its size. The other quantities are unchecked. No measured shift was compared for P. No measured shift was compared for U.", "limits": "There is no silicon channel, gate metal or fixed charge, and the layer was put at the interface by hand. The potentials have no explicit long-range electrostatics. PET-MAD's energies favour large dipoles more than r²SCAN's do, so it probably exaggerates differences between layers. The slab's free faces can set its gap. The melt's height is fixed by an assumed volume for each oxide, which the added thickness mostly repeats.", "note": "This is one small glass. Its step scatters from glass to glass by 0.6 to 1.2 V, depending on the layer, so only the mean of many is a prediction. A state's shares are as the DFT code divides it among the atoms, and another division would give other shares.", "zero_of_the_shifts": "The blank only adds HfO₂ to HfO₂, which should shift nothing, yet its vacuum step lies 0.26 ± 0.05 V from that of the stack with no layer, for an unknown cause. So the zero of these shifts is unsure by about that much, and those from the blank were mostly more negative than the measured ones.", "threshold_shift_of_all_cells_V": {"mean": -0.467, "standard_error": 0.073, "cells": 119, "mean_from_the_stack_with_no_layer": -0.19}, "r2SCAN": {"vacuum_step_hafnia_less_silica_eV": -0.724, "slab_gap_eV": 1.165, "highest_filled_state_shares": {"Si": 0.0, "O": 0.95, "Hf": 0.05, "P": 0.0, "U": 0.0}, "lowest_empty_state_shares": {"Si": 0.0, "O": 0.09, "Hf": 0.0, "P": 0.0, "U": 0.9}, "threshold_shift_V": -1.297, "largest_force_left_eV_per_angstrom": 0.08, "dopants": {"P": {"effective_coordination_number": 3.95, "oxygen_bond_angstrom": 1.538, "share_of_its_oxygens_on_Si": 0.06, "share_of_its_oxygens_on_Hf": 0.75}, "U": {"effective_coordination_number": 4.34, "oxygen_bond_angstrom": 2.005, "share_of_its_oxygens_on_Si": 0.22, "share_of_its_oxygens_on_Hf": 0.56}}, "Si_O_Si_bridges": 45, "oxygens_on_one_Si": 6, "O_O_bonds": 0}, "structure_from_the_learned_potentials": {"cell_angstrom": [10.5, 10.5, 31.0], "elements": "Si O O Si O O Si O O O O O O O O O O O Si Si O Si O O O O Si Si O O Si O O Si Si O Si O Si Si O O O O Si Si O O O O O O O Si Si O O O Si Si Si O O Si O O O Si O O O Si O Hf Hf O Hf O O O Hf O O Hf O O O O O O Hf Hf Hf O O O O Hf O Hf Hf O O Hf Hf O O Hf O Hf Hf O Hf O Hf O Hf O O O O O Hf O O Hf O O O Hf O O O O O O O O O O O Hf O Hf O O P O O O O O O O O O P O P P O O O O O U U O O O O U O U", "tags": "110110010111001001101111011001000100010100000111100100100011011010001010111222122112212221121211222211121221122221121111221122121121211221221112111111111111111111111111111111", "positions_angstrom": [[4.29, 10.153, 11.616], [3.17, 6.566, 10.061], [6.627, 9.704, 5.618], [9.958, 1.198, 11.236], [8.304, 6.361, 12.327], [6.718, 4.893, 7.812], [4.509, 2.993, 8.525], [5.902, 2.885, 9.342], [7.6, 8.615, 7.91], [0.066, 4.366, 14.256], [5.7, 6.358, 12.264], [7.116, 9.978, 9.991], [5.556, 5.339, 5.475], [1.045, 4.351, 6.136], [4.086, 9.774, 10.06], [8.348, 3.036, 8.475], [1.243, 9.675, 5.749], [7.277, 4.798, 10.422], [1.691, 6.39, 10.734], [0.204, 8.68, 6.525], [4.36, 8.722, 12.328], [7.146, 0.078, 11.482], [3.022, 0.507, 12.101], [1.015, 7.849, 10.536], [4.457, 6.346, 7.594], [8.389, 1.103, 11.641], [4.977, 7.492, 13.201], [7.862, 9.688, 6.695], [9.864, 2.401, 6.438], [0.835, 5.076, 10.254], [4.021, 10.445, 8.635], [7.293, 3.114, 6.027], [2.915, 6.08, 5.502], [0.87, 3.458, 10.051], [3.371, 5.82, 8.657], [4.822, 3.277, 6.946], [7.117, 3.914, 9.056], [10.484, 10.425, 10.324], [1.555, 5.878, 6.391], [7.049, 6.18, 11.318], [3.652, 4.265, 9.074], [3.831, 10.454, 5.514], [1.917, 5.953, 7.972], [3.85, 1.557, 8.724], [6.113, 4.17, 6.473], [2.062, 1.784, 12.22], [6.766, 7.309, 10.154], [4.844, 2.268, 14.596], [5.629, 0.586, 11.784], [1.891, 1.73, 6.367], [5.171, 9.845, 7.653], [2.073, 2.748, 10.906], [8.015, 0.734, 7.183], [0.844, 2.901, 6.872], [7.052, 9.416, 14.101], [9.223, 9.119, 6.017], [2.683, 10.059, 7.799], [0.941, 3.118, 8.485], [0.033, 8.891, 9.739], [7.601, 8.51, 9.504], [2.395, 0.167, 6.312], [3.778, 6.84, 14.068], [7.429, 9.376, 12.513], [8.362, 2.306, 7.004], [0.534, 1.27, 12.472], [4.749, 7.971, 5.595], [0.517, 7.113, 6.134], [4.431, 6.442, 5.98], [9.1, 8.238, 10.011], [0.293, 8.938, 8.132], [10.05, 2.668, 10.557], [5.069, 9.499, 6.054], [9.587, 7.521, 16.366], [6.252, 2.162, 21.346], [1.373, 1.483, 17.354], [3.779, 9.109, 23.706], [4.897, 7.36, 23.995], [6.262, 0.357, 25.467], [4.984, 7.303, 21.935], [3.778, 5.614, 23.706], [4.894, 0.359, 23.992], [6.698, 0.347, 14.674], [5.358, 0.402, 21.761], [7.56, 9.103, 25.095], [3.779, 2.111, 23.704], [2.304, 1.094, 21.289], [9.03, 5.606, 23.706], [6.306, 2.103, 23.508], [8.704, 0.353, 25.517], [4.408, 8.107, 17.498], [0.8, 5.599, 21.275], [2.312, 9.107, 25.099], [6.781, 2.166, 15.601], [3.455, 3.861, 25.518], [3.911, 4.617, 19.169], [6.136, 5.457, 20.138], [8.704, 3.852, 25.516], [4.894, 3.862, 23.992], [8.709, 7.355, 25.523], [7.557, 2.102, 25.093], [2.054, 9.755, 21.656], [9.548, 4.986, 16.347], [1.86, 3.783, 20.376], [2.309, 2.109, 25.094], [0.08, 6.261, 17.812], [1.013, 3.86, 25.468], [9.031, 9.103, 23.706], [6.348, 4.413, 18.439], [0.173, 7.134, 13.784], [10.148, 7.355, 23.998], [10.144, 3.854, 23.993], [1.06, 9.098, 23.515], [7.56, 5.604, 25.095], [0.043, 1.902, 19.138], [5.692, 8.965, 21.208], [3.461, 7.362, 25.525], [0.587, 2.114, 21.104], [10.303, 7.415, 21.852], [9.288, 7.965, 18.705], [8.238, 3.887, 18.457], [6.308, 9.101, 23.511], [6.267, 7.355, 25.469], [2.821, 8.752, 18.639], [4.939, 3.689, 21.883], [6.263, 3.858, 25.467], [2.309, 5.61, 25.098], [1.07, 9.148, 20.044], [1.056, 2.103, 23.51], [6.25, 6.377, 17.628], [8.375, 2.007, 18.953], [6.307, 5.605, 23.51], [7.74, 8.874, 21.224], [1.057, 5.603, 23.513], [10.242, 5.791, 19.678], [2.594, 6.306, 20.94], [3.455, 0.361, 25.517], [9.029, 2.102, 23.703], [2.718, 2.581, 18.374], [1.018, 7.354, 25.474], [1.014, 0.359, 25.468], [8.192, 1.92, 20.968], [4.473, 5.48, 21.085], [6.841, 8.73, 17.095], [10.145, 0.354, 23.993], [10.37, 3.827, 21.903], [8.764, 10.329, 19.081], [9.8, 3.744, 15.474], [10.412, 0.183, 21.802], [2.628, 1.748, 15.715], [7.794, 1.148, 17.086], [5.925, 3.432, 16.755], [6.235, 2.484, 19.389], [2.045, 5.905, 12.266], [1.492, 7.566, 18.015], [2.633, 2.72, 13.414], [0.086, 2.686, 16.215], [3.411, 2.689, 14.811], [2.415, 10.412, 17.822], [2.519, 3.976, 18.957], [5.852, 7.802, 17.892], [1.527, 6.138, 15.938], [8.464, 3.152, 14.963], [5.957, 8.233, 14.264], [8.43, 8.926, 14.81], [10.405, 10.409, 16.81], [8.776, 9.464, 17.004], [9.528, 8.925, 20.491], [3.643, 9.154, 20.528], [1.588, 4.762, 18.068], [3.25, 4.16, 15.205], [7.41, 6.021, 14.94], [8.964, 6.66, 14.406], [6.007, 8.29, 19.341], [2.004, 5.746, 14.244]]}, "structure_after_r2SCAN": {"cell_angstrom": [10.5, 10.5, 31.0], "elements": "Si O O Si O O Si O O O O O O O O O O O Si Si O Si O O O O Si Si O O Si O O Si Si O Si O Si Si O O O O Si Si O O O O O O O Si Si O O O Si Si Si O O Si O O O Si O O O Si O Hf Hf O Hf O O O Hf O O Hf O O O O O O Hf Hf Hf O O O O Hf O Hf Hf O O Hf Hf O O Hf O Hf Hf O Hf O Hf O Hf O O O O O Hf O O Hf O O O Hf O O O O O O O O O O O Hf O Hf O O P O O O O O O O O O P O P P O O O O O U U O O O O U O U", "tags": "110110010111001001101111011001000100010100000111100100100011011010001010111222122112212221121211222211121221122221121111221122121121211221221112111111111111111111111111111111", "positions_angstrom": [[4.304, 10.098, 11.628], [3.162, 6.537, 10.076], [6.627, 9.704, 5.618], [9.965, 1.133, 11.264], [8.27, 6.318, 12.387], [6.718, 4.893, 7.812], [4.509, 2.993, 8.525], [5.9, 2.889, 9.339], [7.6, 8.615, 7.91], [0.011, 4.232, 14.318], [5.666, 6.292, 12.252], [7.177, 9.923, 10.054], [5.556, 5.339, 5.475], [1.045, 4.351, 6.136], [4.107, 9.764, 10.059], [8.348, 3.036, 8.475], [1.243, 9.675, 5.749], [7.289, 4.781, 10.43], [1.681, 6.342, 10.742], [0.204, 8.68, 6.525], [4.332, 8.661, 12.343], [7.176, -0.006, 11.558], [3.041, 0.471, 12.101], [1.014, 7.805, 10.542], [4.457, 6.346, 7.594], [8.413, 1.028, 11.721], [4.94, 7.411, 13.198], [7.862, 9.688, 6.695], [9.864, 2.401, 6.438], [0.821, 5.032, 10.254], [4.021, 10.445, 8.635], [7.293, 3.114, 6.027], [2.915, 6.08, 5.502], [0.863, 3.412, 10.06], [3.371, 5.82, 8.657], [4.822, 3.277, 6.946], [7.117, 3.914, 9.056], [10.462, 10.359, 10.344], [1.555, 5.878, 6.391], [7.041, 6.145, 11.34], [3.652, 4.265, 9.074], [3.831, 10.454, 5.514], [1.917, 5.953, 7.972], [3.85, 1.557, 8.724], [6.113, 4.17, 6.473], [2.073, 1.737, 12.244], [6.765, 7.282, 10.178], [4.871, 2.163, 14.624], [5.653, 0.501, 11.832], [1.891, 1.73, 6.367], [5.171, 9.845, 7.653], [2.069, 2.731, 10.948], [8.015, 0.734, 7.183], [0.844, 2.901, 6.872], [7.042, 9.262, 14.178], [9.223, 9.119, 6.017], [2.683, 10.059, 7.799], [0.941, 3.118, 8.485], [0.03, 8.837, 9.736], [7.614, 8.465, 9.506], [2.395, 0.167, 6.312], [3.734, 6.719, 14.045], [7.448, 9.296, 12.598], [8.362, 2.306, 7.004], [0.55, 1.213, 12.488], [4.749, 7.971, 5.595], [0.517, 7.113, 6.134], [4.431, 6.442, 5.98], [9.114, 8.139, 9.975], [0.293, 8.938, 8.132], [10.053, 2.594, 10.558], [5.069, 9.499, 6.054], [9.676, 7.399, 16.48], [6.373, 1.96, 21.509], [1.403, 1.334, 17.443], [3.881, 8.897, 23.852], [4.999, 7.149, 24.141], [6.364, 0.146, 25.613], [5.082, 7.091, 22.07], [3.88, 5.402, 23.852], [4.996, 0.148, 24.138], [6.678, 0.176, 14.782], [5.47, 0.203, 21.896], [7.662, 8.891, 25.241], [3.881, 1.9, 23.85], [2.333, 0.898, 21.371], [9.132, 5.395, 23.852], [6.408, 1.892, 23.654], [8.806, 0.142, 25.663], [4.47, 7.953, 17.699], [0.866, 5.389, 21.413], [2.414, 8.896, 25.245], [6.783, 1.968, 15.741], [3.557, 3.65, 25.664], [3.963, 4.392, 19.31], [6.211, 5.209, 20.268], [8.806, 3.64, 25.662], [4.996, 3.651, 24.138], [8.811, 7.144, 25.669], [7.659, 1.891, 25.239], [2.142, 9.577, 21.804], [9.587, 4.849, 16.447], [1.881, 3.574, 20.464], [2.411, 1.898, 25.24], [0.165, 6.049, 17.941], [1.115, 3.648, 25.614], [9.133, 8.891, 23.852], [6.357, 4.177, 18.568], [0.215, 6.981, 13.887], [10.25, 7.143, 24.144], [10.246, 3.643, 24.139], [1.162, 8.887, 23.661], [7.661, 5.392, 25.241], [0.094, 1.72, 19.212], [5.756, 8.76, 21.349], [3.563, 7.15, 25.671], [0.605, 1.923, 21.203], [10.359, 7.214, 21.967], [9.393, 7.775, 18.832], [8.256, 3.675, 18.501], [6.41, 8.89, 23.657], [6.369, 7.144, 25.615], [2.838, 8.593, 18.767], [5.043, 3.466, 22.025], [6.365, 3.646, 25.613], [2.411, 5.399, 25.244], [1.156, 8.91, 20.185], [1.158, 1.892, 23.656], [6.244, 6.147, 17.741], [8.413, 1.81, 19.055], [6.409, 5.394, 23.656], [7.825, 8.739, 21.353], [1.159, 5.392, 23.659], [10.333, 5.568, 19.791], [2.672, 6.068, 21.1], [3.557, 0.15, 25.663], [9.13, 1.891, 23.849], [2.779, 2.355, 18.493], [1.12, 7.143, 25.62], [1.115, 0.148, 25.614], [8.327, 1.746, 21.082], [4.567, 5.262, 21.243], [6.887, 8.51, 17.254], [10.247, 0.142, 24.139], [10.452, 3.622, 22.044], [8.848, 10.124, 19.203], [9.798, 3.598, 15.574], [10.482, -0.046, 21.919], [2.669, 1.654, 15.794], [7.833, 0.917, 17.194], [5.86, 3.142, 16.922], [6.326, 2.25, 19.536], [1.996, 5.845, 12.276], [1.61, 7.308, 18.122], [2.628, 2.637, 13.482], [0.11, 2.536, 16.275], [3.444, 2.58, 14.871], [2.371, 10.218, 17.899], [2.575, 3.756, 19.065], [5.903, 7.576, 18.062], [1.578, 5.977, 15.949], [8.437, 3.015, 15.121], [5.918, 8.104, 14.288], [8.395, 8.716, 14.908], [10.405, 10.24, 16.852], [8.825, 9.247, 17.118], [9.606, 8.747, 20.635], [3.719, 8.97, 20.652], [1.661, 4.529, 18.133], [3.292, 4.064, 15.256], [7.428, 5.914, 15.005], [8.999, 6.493, 14.471], [6.118, 8.007, 19.518], [2.018, 5.571, 14.252]]}, "run_times": ["melt and quench of 2 cells with the learned potential PET-MAD, 64 runs (174 atoms): 2,369 to 5,615 s each on 4 vCPUs (AMD EPYC, Intel Xeon).", "r²SCAN relaxation, 128 runs (174 atoms): 483 to 8,116 s each on 16 vCPUs (AMD EPYC, Intel Xeon).", "HSE06 single point, 4 runs (174 atoms): 619 to 844 s each on 16 vCPUs (AMD EPYC)."]}